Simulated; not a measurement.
{"formula": "LiBrO4·H2O", "space_group": "C2/c", "property": "elastic stiffness", "method": {"name": "r²SCAN, from the stresses under strains of about 1% with the atoms relaxed, at 0 K", "program": "dft", "known_error": "In our tests of r²SCAN on semiconductors and insulators without moments, the bulk modulus was typically 6% from the measured one (167 crystals), and the shear modulus 4%, mostly too high (57)."}, "notes": ["The constants are the independent ones, in Voigt's notation, with x along a and y in the plane of a and b.", "The first three moduli are a polycrystal's, as Hill's means of Reuss's and Voigt's bounds, and they give the sound speeds and the Debye temperature. The hydrostatic bulk modulus is a single crystal's, in the limit of zero pressure. The minimum conductivity is Cahill's estimate of what vibrations alone would carry in the same solid fully disordered, at high temperature, and isn't the crystal's.", "An elastically stable crystal can still have unstable vibrations.", "The remaining notes are on the crystal's structure and ground state.", "The gap in r²SCAN is typically 20 to 30% too narrow, by our tests."], "caution": "The crystal's structure or ground state is in some doubt; see the notes after the results.", "structure": {"cell": {"a": 14.497, "b": 5.511, "c": 10.567, "beta": 111.68}, "sites": [["Li", "4c", 0.25, 0.25, 0], ["Li", "4e", 0, 0.5739, 0.25], ["H", "8f", 0.096, 0.4417, 1.0119], ["H", "8f", 0.1413, 0.3743, 0.441], ["Br", "8f", 0.1312, 0.058, 0.2123], ["O", "8f", 0.0634, 0.179, 0.6521], ["O", "8f", 0.0645, 0.3008, 0.158], ["O", "8f", 0.1209, 0.4572, 0.9386], ["O", "8f", 0.1715, 0.0557, 0.3779], ["O", "8f", 0.2239, 0.0621, 0.1619]], "relaxed_in": "r²SCAN", "starting_structure": "a measured one from the Crystallography Open Database"}, "values": {"bulk_modulus_GPa": 27.8, "shear_modulus_GPa": 17.2, "young_modulus_GPa": 42.9, "poisson_ratio": 0.24, "elastically_stable": true, "elastic_constants_GPa": {"C11": 49.7, "C12": 18.8, "C13": 11.5, "C22": 62.3, "C23": 16.1, "C33": 48.4, "C44": 13.7, "C55": 16.8, "C66": 18.8, "C15": 0.6, "C25": -0.5, "C35": -1.9, "C46": 0.8}, "density_g_per_cm3": 2.86, "hydrostatic_bulk_modulus_GPa": 27.4, "bulk_modulus_bounds_GPa": [27.4, 28.1], "shear_modulus_bounds_GPa": [17.0, 17.5], "universal_anisotropy_index": 0.15, "bulk_over_shear_modulus": 1.61, "young_moduli_along_x_y_z_GPa": [43.0, 52.2, 43.0], "linear_compressibilities_along_x_y_z_per_TPa": [13.6, 8.14, 14.8], "longitudinal_sound_speed_km_per_s": 4.21, "transverse_sound_speed_km_per_s": 2.46, "mean_sound_speed_km_per_s": 2.72, "debye_temperature_K": 366, "minimum_lattice_thermal_conductivity_W_per_m_K": 1.0}, "ground_state": {"method": "r²SCAN", "program": "dft", "energy_above_hull_meV_per_atom": 171, "magnetic_order": "none"}, "notes_on_the_results": {"notes": ["The remaining notes are on the crystal's structure and ground state.", "Learned potentials relaxed some other structures of this formula and put them higher, and DFT didn't calculate them, so one may still be lower."]}, "run_times": {"this_property": ["r²SCAN relaxation in a fixed cell for the elastic constants, 9 runs (36 atoms, 60 k-points): from 16 s to 46 s (both of those: 6 steps) on 16 vCPUs, summing to 4.1 min."]}}